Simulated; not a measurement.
{"formula": "C7H7LaN2O8", "space_group": "P-1", "property": "Seebeck coefficient against doping and temperature", "of": {"carriers": "holes"}, "method": {"name": "Boltzmann equation at a constant relaxation time, on HSE06's bands with spin–orbit coupling", "program": "The DFT code and BoltzTraP2 26.3.1", "known_error": "In our only tests with gaps over 1 eV in r²SCAN, on three oxides and TiCoSb, whose gaps reach 2.2 eV, it fell short of all 14 measured coefficients, typically by a third. Our tests had bands that were fitted to HSE06's levels at fewer k-points."}, "notes": ["Each mass is that of one parabolic band with as many holes and the same conductivity or Seebeck coefficient.", "The values without an axis are for grains of all orientations side by side. In so low a symmetry the axes are the conductivity's principal ones, which are found anew at each doping and temperature.", "While one sign of carrier conducts, the coefficient depends on how the relaxation time changes with energy, and not on its length. The second set of values has scattering in proportion to the density of states, which in doped crystals missed measurements by more, nearly always falling short, and sometimes had the wrong sign.", "Doping only moves the Fermi level in the static crystal's bands, which is crude at 10²¹ per cm³. Phonon drag and polarons are left out, and whether the crystal can be so doped or so heated isn't calculated.", "The remaining notes are on the crystal's structure and ground state.", "The gap in r²SCAN+rVV10 is typically 20 to 30% too narrow, by our tests."], "caution": "Some of these results are doubtful; see the notes after them.", "structure": {"cell": {"a": 7.861, "b": 8.631, "c": 8.721, "alpha": 115.24, "beta": 99.72, "gamma": 97.32}, "sites": [["La", "2i", 0.1624, 0.4206, 0.1781], ["C", "2i", 0.0716, 0.9938, 0.07], ["C", "2i", 0.1127, 0.3463, 0.7526], ["C", "2i", 0.2298, 0.2216, 0.7465], ["C", "2i", 0.2436, 0.09, 0.5899], ["C", "2i", 0.4194, 0.1288, 0.8985], ["C", "2i", 0.4324, -0.0043, 0.7414], ["C", "2i", 0.4412, 0.5263, 0.5659], ["O", "2i", 0.0119, 0.3264, 0.6159], ["O", "2i", 0.0547, 0.8492, 0.0749], ["O", "2i", 0.078, 0.7057, 0.7104], ["O", "2i", 0.1172, 0.4672, 0.9031], ["O", "2i", 0.1921, 0.1275, 0.1672], ["O", "2i", 0.2851, 0.529, 0.5049], ["O", "2i", 0.2968, 0.7315, 0.2505], ["O", "2i", 0.4913, 0.4375, 0.2794], ["N", "2i", 0.3155, 0.2388, 0.9009], ["N", "2i", 0.3431, 0.9755, 0.588], ["H", "2i", 0.0229, 0.7182, 0.6084], ["H", "2i", 0.1614, 0.6338, 0.6626], ["H", "2i", 0.1728, 0.076, 0.4648], ["H", "2i", 0.2243, 0.7801, 0.187], ["H", "2i", 0.3213, 0.817, 0.3769], ["H", "2i", 0.4938, 0.1483, 0.0242], ["H", "2i", 0.4816, 0.0936, 0.2596]], "relaxed_in": "r²SCAN+rVV10", "starting_structure": "a measured one from the Crystallography Open Database"}, "values": {"net_doping_per_cm3": [1e+18, 1e+19, 1e+20, 1e+21], "seebeck_coefficient_microvolt_per_K": {"300 K": [726, 528, 329, 131], "600 K": [799, 601, 403, 209], "900 K": [845, 646, 448, 253]}, "seebeck_coefficient_with_scattering_by_density_of_states_microvolt_per_K": {"300 K": [717, 518, 321, 134], "600 K": [820, 622, 424, 235], "900 K": [861, 662, 464, 268]}, "seebeck_coefficient_by_axis_microvolt_per_K": {"best conducting": {"300 K": [714, 515, 316, 111], "600 K": [765, 567, 368, 169], "900 K": [866, 667, 470, 276]}, "second": {"300 K": [747, 549, 351, 162], "600 K": [832, 634, 436, 243], "900 K": [804, 605, 406, 205]}, "third": {"300 K": [738, 540, 342, 143], "600 K": [838, 639, 442, 253], "900 K": [902, 704, 506, 312]}}, "conductivity_over_relaxation_time_1e18_per_ohm_m_s": {"300 K": [0.0011, 0.011, 0.11, 0.83], "600 K": [0.00065, 0.0065, 0.065, 0.58], "900 K": [0.00055, 0.0055, 0.055, 0.52]}, "conductivity_over_relaxation_time_by_axis_1e18_per_ohm_m_s": {"best conducting": {"300 K": [0.002, 0.02, 0.19, 1.5], "600 K": [0.00099, 0.0099, 0.097, 0.82], "900 K": [0.00079, 0.0079, 0.078, 0.77]}, "second": {"300 K": [0.001, 0.01, 0.1, 0.83], "600 K": [0.00079, 0.0079, 0.079, 0.76], "900 K": [0.00067, 0.0067, 0.067, 0.6]}, "third": {"300 K": [0.00025, 0.0025, 0.024, 0.2], "600 K": [0.00018, 0.0018, 0.018, 0.17], "900 K": [0.00019, 0.0019, 0.019, 0.19]}}, "fermi_level_below_the_valence_band_top_eV": {"300 K": [-0.18, -0.12, -0.06, 0.01], "600 K": [-0.4, -0.28, -0.16, -0.04], "900 K": [-0.64, -0.46, -0.28, -0.09]}, "conductivity_mass_in_electron_masses": {"300 K": [26, 26, 27, 34], "600 K": [43, 43, 44, 48], "900 K": [51, 51, 52, 54]}, "seebeck_mass_in_electron_masses": {"300 K": [6.1, 6.0, 6.0, 5.0], "600 K": [5.3, 5.3, 5.3, 5.2], "900 K": [5.1, 5.1, 5.0, 5.0]}, "highest_power_factor_over_relaxation_time_1e10_W_per_m_K2_s": {"300 K": 1.7, "600 K": 2.5, "900 K": 3.3}, "doping_at_that_power_factor_per_cm3": {"300 K": 4e+20, "600 K": 1e+21, "900 K": 1e+21}, "seebeck_coefficient_at_that_power_factor_microvolt_per_K": {"300 K": 200, "600 K": 209, "900 K": 253}, "gap_of_these_bands_eV": 4.42}, "ground_state": {"method": "r²SCAN+rVV10", "program": "dft", "energy_above_hull_meV_per_atom": 149, "magnetic_order": "none"}, "notes_on_the_results": {"notes": ["The holes are so heavy that they may hop rather than move in bands, which the calculation assumes.", "HSE06's levels were calculated at every k-point. A rough fit to them, from r²SCAN's bands, served only to choose the first of those k-points.", "The bands have a gap of 4.42 eV, against a gap of 3.15 eV in r²SCAN with spin–orbit coupling. HSE06 places f bands only roughly, so these results would be unreliable if the narrow f bands of La lay near a band edge, which this calculation doesn't tell.", "Within 0.3 eV of their top, the valence bands have maxima at the zone-boundary point k = (0.5, 0, −0.5) (one valley), at Γ (one valley, 0.07 eV lower), at the zone-boundary point k = (0.5, 0, 0) (one valley, 0.15 eV lower), at the zone-boundary point k = (0, 0.5, −0.5) (one valley, 0.28 eV lower) and further off at other points. Here k is in the reciprocal axes of the conventional cell. Valleys with a barrier of under 15 meV between them count as one. Where two bands cross, the interpolation can make the crossing look like a valley.", "The sums count the calculated bands' states within 1.2 eV of the band edges, with BoltzTraP2's limit on the Fermi function's argument (fd._FD_XMAX) set to 60. For the second set, our script finds the mean squared velocity at each energy in bins of 0.005 meV, on up to eight randomly shifted k-meshes.", "BoltzTraP2 interpolated the bands from 50 k-points that symmetry leaves distinct, and misses further points near the edges by about 2 meV. As a check, the sums were repeated with those further points in the interpolation, with other random shifts. That changes the given tables of Seebeck coefficients and conductivities by 7% or less, with a coefficient's size taken as at least 86 μV/K and at most 500.", "The highest power factor is sought among the dopings of 10¹⁷ to 10²¹ per cm³ that give the coefficient the carriers' own sign, and leave the Fermi level within 0.5 eV of the gap. At 600 and 900 K it is still rising at one of those limits."]}, "run_times": {"this_property": ["r²SCAN single point, 2 runs (50 atoms): 10 s (3×3×3 k-mesh) and 31 s (96 k-points) on 16 vCPUs (AMD EPYC).", "r²SCAN single point with band energies, 2 runs (50 atoms, 3×3×3 k-mesh): 21 s (bands at 52 k-points) and 30 s (bands at 93 k-points) on 16 vCPUs (AMD EPYC).", "r²SCAN+SOC single point with band energies, 4 runs (50 atoms, 3×3×3 k-mesh): from 40 s (bands at 4 k-points) to 82 s (bands at 50 k-points) on 16 vCPUs (Intel Xeon), summing to 3.8 min.", "Gaussian-process model of a hybrid's correction to the bands, 4 runs: 2 to 4 s each on 4 vCPUs (Intel Xeon), summing to 12 s.", "HSE06+SOC single point with band energies, 6 runs (50 atoms, 8 k-points, light settings): from 2.3 min (bands at 6 k-points) to 3.6 min (bands at 9 k-points) on 32 vCPUs (Intel Xeon), summing to 18 min.", "HSE06+SOC single point with band energies, 2 runs (50 atoms, 8 k-points, bands at 45 k-points, light settings): 19 to 25 min each on 32 vCPUs (Intel Xeon).", "BoltzTraP2, band interpolation and Boltzmann transport, 2 runs (50 atoms, 21 bands): 18 s (90 irreducible k-points) and 22 s (50 irreducible k-points) on 4 vCPUs (AMD EPYC).", "BoltzTraP2, band interpolation and search for valleys (50 atoms, 21 bands, 50 irreducible k-points): 3 s on 4 vCPUs (AMD EPYC).", "Together these used 35 vCPU-hours."]}}